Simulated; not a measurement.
{"formula": "SrRu2Ge2", "space_group": "I4/mmm", "property": "Bader charges", "method": {"name": "r²SCAN, with Bader's analysis of the density", "program": "our DFT code", "known_error": "In our tests on over 100 crystals, our DFT code's and VASP's mean charges of an element differed by 0.01 e in the median, and by about 0.3 e at most, in perchlorates, where our DFT code's match a calculation with all the electrons."}, "notes": ["A Bader charge is not an oxidation state: in a salt it's usually smaller, and in an alloy it also counts how the atoms share the space.", "Our own script averages the atoms' charges, and gives any maximum of the density on a bond between two like atoms of a non-metal or metalloid to those atoms.", "Electrons between the atoms, as in an electride, count as an atom's unless the density has a maximum there."], "structure": {"cell": {"a": 4.32, "c": 10.322}, "sites": [["Sr", "2a", 0, 0, 0], ["Ru", "4d", 0, 0.5, 0.25], ["Ge", "4e", 0, 0, 0.3576]], "relaxed_in": "r²SCAN", "starting_structure": "a calculated one from the Materials Project"}, "values": {"mean_charges_e": {"Sr": 1.41, "Ru": -0.54, "Ge": -0.17}, "mean_basin_volumes_Å3": {"Sr": 18.0, "Ru": 20.1, "Ge": 19.0}}, "ground_state": {"method": "r²SCAN", "program": "our DFT code", "energy_above_hull_meV_per_atom": 0, "magnetic_order": "none"}, "run_times": {"this_property": ["Our DFT code, r²SCAN single point with Bader charges (5 atoms, 972 k-points): 12 s on 4 vCPUs (AMD EPYC)."]}}